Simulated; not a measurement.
{"formula": "CuB2O4", "space_group": "I-42d", "property": "the electronic and static permittivities, Born charges and optical vibrations at Γ", "method": {"name": "the dielectric response, starting from the crystal as relaxed in r²SCAN+D4", "program": "our DFT code", "run_in": "r²SCAN+D4, with HSE06's ε∞", "as_run": ["Our DFT code calculated the vibrations at Γ and the Born charges in r²SCAN+D4, from the forces and the Berry phases with atoms moved, for the relaxed crystal, in its magnetic order and averaged over that order's domains. Perturbation theory here doesn't take that functional with spin, so the electronic permittivity is HSE06's, on the same structure. In our tests HSE06's electronic permittivity was 5% below the measured one in MnO, and 7 to 25% below PBEsol+U's in four oxides."], "by_quantity": ["birefringence: HSE06, on the structure from r²SCAN+D4, of the electrons alone, at long wavelengths; in size", "electronic permittivity: HSE06, on the structure from r²SCAN+D4", "refractive index: HSE06, on the structure from r²SCAN+D4, of the electrons alone, at long wavelengths"], "in_general": "Perturbation theory gives the electronic permittivity and, except in most magnets, the Born charges. Where it can't take the ground state's functional, another stands in. Harmonic vibrations give the ions' part. Against measurements, r²SCAN's electronic permittivity was typically 5% off (HSE06's 2%), at worst 31% high or 66% low, and the top frequency 3%. Across 120 crystals, r²SCAN's static permittivity was typically 4% off below 20, and 21% above. Our DFT code gives the electrons' response and force constants. A repeat uses VASP. Our own scripts take slopes where runs give only forces or Berry phases, impose symmetry and sum rules, find the modes, and apply Gonze and Lee's formulas."}, "notes": ["Our DFT code calculated the vibrations at Γ and the Born charges in r²SCAN+D4, from the forces and the Berry phases with atoms moved, for the relaxed crystal, in its magnetic order and averaged over that order's domains. Perturbation theory here doesn't take that functional with spin, so the electronic permittivity is HSE06's, on the same structure. In our tests HSE06's electronic permittivity was 5% below the measured one in MnO, and 7 to 25% below PBEsol+U's in four oxides."], "values": {"electronic_permittivity": "3.15 (in HSE06, on the structure from r²SCAN+D4)", "static_permittivity": 5.8, "refractive_index": "1.774 (in HSE06, on the structure from r²SCAN+D4)", "birefringence": "0.024 (in HSE06, on the structure from r²SCAN+D4)", "lowest_optical_vibration_at_Γ_in_cm⁻¹": "110 (in r²SCAN+D4)", "highest_vibration_at_Γ_without_the_longitudinal_shift_in_cm⁻¹": "1202 (in r²SCAN+D4)", "highest_vibration_at_Γ_with_the_longitudinal_shift_in_cm⁻¹": 1229}, "structure": {"cell": {"a": 11.461, "c": 5.611}, "sites": [["Cu", "4a", 0, 0, 0], ["Cu", "8d", 0.4181, 0.25, 0.125], ["B", "8d", 0.9993, 0.25, 0.125], ["B", "16e", 0.1477, 0.6849, 0.4474], ["O", "8d", 0.2528, 0.25, 0.125], ["O", "8d", 0.5835, 0.25, 0.125], ["O", "16e", 0.0699, 0.6585, 0.2443], ["O", "16e", 0.0737, 0.1878, 0.2983]], "relaxed_in": "r²SCAN+D4", "starting_structure": "a measured one from the Crystallography Open Database"}, "notes_on_the_results": {"notes": ["Electronic permittivity ε∞, with the ions held: 3.17 in the plane of a and b and 3.09 along c, with a mean of 3.15. Well below the gap and above the vibrations, the mean gives a refractive index of 1.774, and the birefringence is 0.024, with the lower index for a field along c.", "Born charges in e, as means over directions, with their range over an element's sites: Cu +1.90 to +1.92, B +2.46 to +2.49, O −1.76 to −1.65.", "Static permittivity, with the ions free and the cell held: 5.77 in the plane of a and b and 5.93 along c, with a mean of 5.82. Of the 2.68 that the ions add to the mean, 0.31 comes from the vibration at 992 cm⁻¹ (kinetic energy 79% B and 21% O), 0.28 from that at 936 cm⁻¹ (53% O and 47% B) and 0.26 from that at 304 cm⁻¹ (59% O and 34% Cu). The lowest vibration that adds 0.1 or more is at 211 cm⁻¹ (58% O, 29% Cu and 13% B), and adds 0.10. The polar vibrations' mean frequency, weighted by what each adds and taken over inverse squares, is 433 cm⁻¹. That leaves out those under 211 cm⁻¹, which together add only 0.01.", "Optical vibrations at Γ, without the longitudinal shift, run from 110 to 1202 cm⁻¹, and number 123. The lowest one's kinetic energy is 73% Cu and 22% O, and the highest one's 79% B and 21% O. With the field that a long polar wave brings, the highest frequency in any direction is 1229 cm⁻¹, and that vibration's kinetic energy is 67% B and 33% O.", "For comparison, the crystal was relaxed again and calculated wholly in PBEsol, with a U of 7 eV on Cu, without dispersion forces. Its volume there is 0.9% larger. That gives a mean electronic permittivity of 3.83 and a static one of 6.55, with the lowest vibration at 106 cm⁻¹."]}, "run_times": {"this_calculation": ["Our DFT code, r²SCAN+D4 finite-difference Γ-point phonons with their ground state (42 atoms, 81 k-points, spin-polarised): 49 min on 16 vCPUs (AMD EPYC).", "Our DFT code, r²SCAN+D4 single point with Berry-phase polarisation, 65 runs (42 atoms, 7×7×7 k-mesh, spin-polarised): 7.9 to 35 min each on 16 vCPUs, summing to 19 h.", "Our DFT code, HSE06 single point (42 atoms, 24 k-points, spin-polarised): 2.1 min on 16 vCPUs (AMD EPYC).", "Our DFT code, HSE06 DFPT permittivity and Born charges with their ground state (42 atoms, 24 k-points, spin-polarised): 39 min on 32 vCPUs (AMD EPYC).", "Our DFT code, PBEsol+U single point, 2 runs (42 atoms, 24 k-points, spin-polarised): 24 to 27 s each on 4 vCPUs (Intel Xeon).", "Our DFT code, PBEsol+U single point (42 atoms, 160 k-points, spin-polarised): 37 s on 16 vCPUs (AMD EPYC).", "Our DFT code, PBEsol+U search for the lowest filling of the orbitals (42 atoms, 3×3×3 k-mesh, spin-polarised, light settings): 49 s on 4 vCPUs (Intel Xeon).", "Our DFT code, PBEsol+U relaxation (42 atoms, 24 k-points, spin-polarised, 5 steps): 13 s on 16 vCPUs (AMD EPYC).", "Our DFT code, PBEsol+U single point with band energies, 2 runs (42 atoms, 160 k-points, spin-polarised): 29 s (bands at 12 k-points) and 40 s (bands at 37 k-points) on 16 vCPUs (AMD EPYC).", "Our DFT code, PBEsol+U DFPT Γ-point phonons, permittivity and Born charges with their ground state (42 atoms, 45 k-points, 96-point k-mesh for the field's response in a reduced basis, spin-polarised): 80 min on 16 vCPUs (AMD EPYC).", "Together these used 356 vCPU-hours."]}}